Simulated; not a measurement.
{"formula": "SnGe2F6", "space_group": "C2/c", "property": "Seebeck coefficient against doping and temperature", "of": {"carriers": "electrons"}, "method": {"name": "Boltzmann equation at a constant relaxation time, on HSE06's bands with spin–orbit coupling, as our own script fitted them to its levels and r²SCAN's", "program": "The DFT code and BoltzTraP2 26.3.1", "known_error": "In our only tests with gaps over 1 eV in r²SCAN, on three oxides and TiCoSb, whose gaps reach 2.2 eV, it fell short of all 14 measured coefficients, typically by a third."}, "notes": ["BoltzTraP2 interpolated the bands from 275 k-points that symmetry leaves distinct, and misses further points near the edges by about 1 meV.", "Each mass is that of one parabolic band with as many electrons and the same conductivity or Seebeck coefficient.", "The values without an axis are for grains of all orientations side by side. In so low a symmetry the axes are the conductivity's principal ones, which are found anew at each doping and temperature.", "While one sign of carrier conducts, the coefficient depends on how the relaxation time changes with energy, and not on its length. The second set of values has scattering in proportion to the density of states, which in doped crystals missed measurements by more, nearly always falling short, and sometimes had the wrong sign.", "The highest power factor is sought among the dopings of 10¹⁷ to 10²¹ per cm³ that give the coefficient the carriers' own sign, and leave the Fermi level within 0.5 eV of the gap.", "Doping only moves the Fermi level in the static crystal's bands, which is crude at 10²¹ per cm³. Phonon drag and polarons are left out, and whether the crystal can be so doped or so heated isn't calculated.", "The remaining notes are on the crystal's structure and ground state.", "The gap of a halide in r²SCAN+rVV10 is typically 25 to 35% too narrow, by our tests."], "caution": "The crystal's structure or ground state is in some doubt; see the notes after the results.", "values": {"net_doping_per_cm3": [1e+18, 1e+19, 1e+20, 1e+21], "seebeck_coefficient_microvolt_per_K": {"300 K": [-557, -360, -176, -53], "600 K": [-652, -454, -261, -99], "900 K": [-706, -508, -312, -132]}, "seebeck_coefficient_with_scattering_by_density_of_states_microvolt_per_K": {"300 K": [-497, -302, -130, -14], "600 K": [-591, -393, -202, -37], "900 K": [-642, -444, -248, -67]}, "seebeck_coefficient_by_axis_microvolt_per_K": {"best conducting": {"300 K": [-553, -357, -176, -56], "600 K": [-655, -457, -264, -106], "900 K": [-711, -513, -318, -139]}, "second": {"300 K": [-561, -364, -178, -50], "600 K": [-652, -454, -260, -94], "900 K": [-704, -506, -310, -129]}, "third": {"300 K": [-558, -361, -175, -50], "600 K": [-648, -450, -256, -93], "900 K": [-699, -501, -304, -122]}}, "conductivity_over_relaxation_time_1e18_per_ohm_m_s": {"300 K": [0.026, 0.26, 2.6, 22], "600 K": [0.024, 0.24, 2.3, 20], "900 K": [0.02, 0.2, 2.0, 17]}, "conductivity_over_relaxation_time_by_axis_1e18_per_ohm_m_s": {"best conducting": {"300 K": [0.033, 0.33, 3.1, 28], "600 K": [0.03, 0.3, 2.9, 25], "900 K": [0.026, 0.26, 2.5, 22]}, "second": {"300 K": [0.025, 0.25, 2.5, 22], "600 K": [0.023, 0.23, 2.3, 19], "900 K": [0.02, 0.2, 1.9, 16]}, "third": {"300 K": [0.021, 0.21, 2.0, 16], "600 K": [0.019, 0.19, 1.8, 15], "900 K": [0.015, 0.15, 1.5, 12]}}, "fermi_level_above_the_conduction_band_bottom_eV": {"300 K": [-0.1, -0.04, 0.03, 0.2], "600 K": [-0.26, -0.14, -0.02, 0.17], "900 K": [-0.45, -0.27, -0.09, 0.14]}, "conductivity_mass_in_electron_masses": {"300 K": [1.1, 1.1, 1.1, 1.3], "600 K": [1.2, 1.2, 1.2, 1.4], "900 K": [1.4, 1.4, 1.4, 1.7]}, "seebeck_mass_in_electron_masses": {"300 K": [1.6, 1.6, 1.7, 1.8], "600 K": [1.7, 1.7, 1.7, 1.8], "900 K": [1.7, 1.7, 1.7, 1.7]}, "highest_power_factor_over_relaxation_time_1e10_W_per_m_K2_s": {"300 K": 8.4, "600 K": 21, "900 K": 31}, "doping_at_that_power_factor_per_cm3": {"300 K": 2e+20, "600 K": 4e+20, "900 K": 6e+20}, "seebeck_coefficient_at_that_power_factor_microvolt_per_K": {"300 K": -132, "600 K": -148, "900 K": -168}, "gap_of_these_bands_eV": 4.58}, "structure": {"cell": {"a": 10.652, "b": 9.67, "c": 7.577, "beta": 132.75}, "sites": [["Sn", "4e", 0, 0.1089, 0.25], ["Ge", "8f", 0.1555, 0.3749, 0.0901], ["F", "8f", 0.1058, 0.0701, 0.7139], ["F", "8f", 0.2062, 0.4032, 0.3788], ["F", "8f", 0.2293, 0.1965, 0.183]], "relaxed_in": "r²SCAN+rVV10", "starting_structure": "a calculated one from the Alexandria database"}, "ground_state": {"method": "r²SCAN+rVV10", "program": "dft", "energy_above_hull_meV_per_atom": 81, "magnetic_order": "none"}, "notes_on_the_results": {"notes": ["The bands are r²SCAN's, corrected by a fit to HSE06's own levels at 38 k-points. Near the edges the fit misses a point that is left out of it by about 2 meV, on average.", "The bands have a gap of 4.58 eV, against a gap of 3.89 eV in r²SCAN with spin–orbit coupling.", "Within 0.3 eV of their bottom, the conduction bands have minima at a point near k = (0.1, 0, −0.53) (2 valleys), at the zone-boundary point k = (0, 0, 0.5) (one valley, 0.02 eV higher) and at a point near k = (0.57, 0, −0.19) (2 valleys, 0.26 eV higher). Here k is in the reciprocal axes of the conventional cell. Valleys with a barrier of under 15 meV between them count as one.", "The remaining notes are on the crystal's structure and ground state.", "Started from a learned potential's guess instead, DFT relaxes the crystal into another form, with space group C2/c and 17.38 Å³ per atom, which is 10 meV per atom lower, and which the energy above the hull doesn't count."]}, "run_times": {"this_property": ["r²SCAN single point (18 atoms, 32 k-points): 13 s on 4 vCPUs (AMD EPYC).", "r²SCAN single point (18 atoms, 144 k-points): 8 s on 16 vCPUs (AMD EPYC).", "r²SCAN single point with band energies (18 atoms, 32 k-points, bands at 77 k-points): 12 s on 16 vCPUs (AMD EPYC).", "r²SCAN single point with band energies, 2 runs (18 atoms, 32 k-points): 17 s (bands at 25 k-points) and 17 s (bands at 20 k-points) on 4 vCPUs (AMD EPYC).", "r²SCAN+SOC single point with band energies, 7 runs (18 atoms, 32 k-points): from 14 s (bands at 10 k-points) to 74 s (bands at 70 k-points) on 16 vCPUs, summing to 5.6 min.", "Gaussian-process model of a hybrid's correction to the bands, 3 runs: 1 to 2 s each on 4 vCPUs (AMD EPYC), summing to 4 s.", "HSE06+SOC single point with band energies, 3 runs (18 atoms, 16 k-points, light settings): from 2.0 min (bands at 12 k-points) to 2.3 min (bands at 9 k-points) on 32 vCPUs (Intel Xeon), summing to 6.7 min.", "BoltzTraP2, band interpolation and Boltzmann transport (18 atoms, 10 bands, 275 irreducible k-points): 6 s on 4 vCPUs (AMD EPYC).", "BoltzTraP2, band interpolation and search for valleys (18 atoms, 10 bands, 275 irreducible k-points): 4 s on 4 vCPUs (AMD EPYC).", "Together these used 5.2 vCPU-hours."]}}